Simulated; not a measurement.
{"formula": "VFe2", "space_group": "I4/mmm", "property": "orbital make-up of the electronic states", "method": {"name": "r²SCAN, with Löwdin's projections of the states", "program": "our DFT code", "known_error": "In our tests on 61 crystals, our DFT code and VASP agreed within 0.05 eV on a centre and 1 point on a share nine times in ten, but another choice of orbitals often changes a share by 10 to 60% of itself, and typically moves a centre by 0.1 eV, or by 0.3 for an early metal's d and 0.7 for a metal's p."}, "notes": ["Our DFT code projects the states on free atoms' orbitals, made orthogonal by Löwdin's method, and our own script averages over energy, so counts and shares are approximate.", "A shell's centre is the mean energy of the middle 80% of its filled states, over all its element's atoms, and its marks are the means around their 10% and 90% points. Its count includes its share of the bonds, so a formally empty shell has one too.", "Energies are from the Fermi level, and states are counted down to −12 eV, or −17 for V 3d. A shell may have gaps between its marks, so its centre is a mean and needn't be a level. Weight in a distant band can pull a mark far out, and the centre too.", "Densities of states are of both spins, and are converged to about 5%, except beside narrow peaks and in dips. Those at the Fermi level are averaged over about 0.1 eV, so beside a steep edge they take in its tail.", "The rest of the states lies in shells that aren't named, such as most elements' outer s, or in no orbital, as between the atoms. Most metals' empty p shells aren't projected on, so their neighbours' counts and shares take in part of that weight.", "The remaining notes are on the crystal's structure and ground state.", "r²SCAN can give a metal moments that are too large, or that the real one lacks, and can choose the wrong order."], "structure": {"cell": {"a": 2.941, "c": 8.515}, "sites": [["V", "2a", 0, 0, 0], ["Fe", "4e", 0, 0, 0.3334]], "relaxed_in": "r²SCAN", "starting_structure": "a calculated one from the Alexandria database"}, "values": {"filled_shells": {"V 3d": {"electrons_per_atom": 4.0, "centre_eV": -2.2, "lower_mark_eV": -4.1, "upper_mark_eV": -0.6}, "Fe 3d": {"electrons_per_atom": 6.7, "centre_eV": -2.75, "lower_mark_eV": -4.5, "upper_mark_eV": -1.0}}, "states_at_the_fermi_level_per_eV_per_atom": 0.41, "mean_states_per_eV_per_atom_in_ranges_from_the_fermi_level": {"−1.5 to 0 eV": 0.99, "−0.3 to 0 eV": 0.48, "0 to 0.3 eV": 0.39, "0 to 1.5 eV": 0.87}, "shares_at_the_fermi_level_percent": {"Fe 3d": 46, "V 3d": 32, "the rest": 22}, "states_at_the_fermi_level_per_eV_per_atom_of_its_element": {"V 3d": 0.39, "Fe 3d": 0.29}}, "ground_state": {"method": "r²SCAN", "program": "our DFT code", "energy_above_hull_meV_per_atom": 0, "magnetic_order": "ferrimagnetic"}, "notes_on_the_results": {"notes": ["Within 1.5 eV of the Fermi level the density of states, per eV and atom and averaged over about 0.1 eV, is highest (1.55) at the upper end of that range. Within 1.5 eV of the Fermi level it is lowest (0.38) at +0.10 eV."]}, "run_times": {"this_property": ["Our DFT code, r²SCAN single point with density of states (3 atoms, 13×13×13 k-mesh, 24×24×24 k-mesh for the density of states, spin-polarised): 18 s on 16 vCPUs (AMD EPYC)."]}}